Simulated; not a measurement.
{"formula": "MnRh2Zn", "space_group": "P4/mmm", "property": "Bader charges", "method": {"name": "r²SCAN, with Bader's analysis of the density", "program": "our DFT code", "known_error": "In our tests on over 100 crystals, our DFT code's and VASP's mean charges of an element differed by 0.01 e in the median, and by about 0.3 e at most, in perchlorates, where our DFT code's match a calculation with all the electrons."}, "notes": ["A Bader charge is not an oxidation state: in a salt it's usually smaller, and in an alloy it also counts how the atoms share the space.", "Our own script averages the atoms' charges, and gives any maximum of the density on a bond between two like atoms of a non-metal or metalloid to those atoms.", "Electrons between the atoms, as in an electride, count as an atom's unless the density has a maximum there.", "The remaining notes are on the crystal's structure and ground state.", "r²SCAN can give a metal moments that are too large, or that the real one lacks, and can choose the wrong order."], "structure": {"cell": {"a": 4.229, "c": 3.03}, "sites": [["Mn", "1a", 0, 0, 0], ["Rh", "2e", 0, 0.5, 0.5], ["Zn", "1c", 0.5, 0.5, 0]], "relaxed_in": "r²SCAN", "starting_structure": "a calculated one from the Open Quantum Materials Database"}, "values": {"mean_charges_e": {"Mn": 0.85, "Rh": -0.64, "Zn": 0.43}, "mean_basin_volumes_Å3": {"Mn": 10.1, "Rh": 16.7, "Zn": 10.6}}, "ground_state": {"method": "r²SCAN", "program": "our DFT code", "energy_above_hull_meV_per_atom": 15, "magnetic_order": "antiferromagnetic"}, "notes_on_the_results": {"notes": ["The remaining notes are on the crystal's structure and ground state.", "The crystal lies 15 meV per atom above another structure of this formula, one from the Materials Project in space group Fm-3m."]}, "run_times": {"this_property": ["Our DFT code, r²SCAN single point with Bader charges (16 atoms, 1,024 k-points, spin-polarised): 90 s on 16 vCPUs (AMD EPYC)."]}}